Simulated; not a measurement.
{"formula": "Cs3KRu2O8", "space_group": "P-3m1", "property": "magnetic ordering temperature, exchange couplings and magnons", "method": {"name": "r²SCAN fit to collinear orders' energies, with a classical Monte Carlo", "program": "The DFT code and UppASD 6.0.2", "known_error": "On insulators in our tests, it came within a quarter of the measured ordering temperature for 8 of 17, and was mostly too high."}, "notes": ["These values belong to the calculated collinear order, which may well not be the real one, and another order would have others.", "The couplings are from the energies of collinear orders, with the relaxed crystal held. 13 runs were made, in cells of up to 28 atoms. The k-meshes have 18 to 36 points.", "The model leaves out anisotropy, which can hold a collinear order against a small gain.", "The Curie–Weiss temperature is much rougher than an ordering temperature, and can have the wrong sign where couplings compete.", "A coupling's neighbours are the number of such pairs that an atom of its first site has, on average.", "With the same couplings, quantum spins S would have mean-field and Curie–Weiss temperatures (S + 1)/S times as large as these classical ones.", "The remaining notes are on the crystal's structure and ground state.", "r²SCAN can choose the wrong magnetic order, or give one to a crystal that really has none."], "caution": "Some of these results are doubtful; see the notes after them.", "structure": {"cell": {"a": 6.419, "c": 8.386}, "sites": [["Cs", "1a", 0, 0, 0], ["Cs", "2d", "1/3", "2/3", 0.3405], ["K", "1b", 0, 0, 0.5], ["Ru", "2d", "1/3", "2/3", 0.7859], ["O", "2d", "1/3", "2/3", 0.9941], ["O", "6i", 0.1854, 0.8146, 0.7041]], "relaxed_in": "r²SCAN", "starting_structure": "a calculated one from the Alexandria database"}, "values": {"neel_temperature_K": null, "mean_field_temperature_K": null, "curie_weiss_temperature_K": -17, "model_keeps_the_order": false, "magnon_bandwidth_meV": null, "mean_spins_with_what_they_induce_μB": {"Ru": 2.0}, "chief_couplings": [{"pair": "Ru–Ru", "distance_Å": 5.16, "neighbours": 3, "spins": "67% opposed", "J_meV": -0.32}, {"pair": "Ru–Ru", "distance_Å": 6.06, "neighbours": 3, "spins": "33% opposed", "J_meV": -0.19}, {"pair": "Ru–Ru", "distance_Å": 6.42, "neighbours": 6, "spins": "67% opposed", "J_meV": -0.43}, {"pair": "Ru–Ru", "distance_Å": 8.24, "neighbours": 3, "spins": "parallel", "J_meV": -0.05}, {"pair": "Ru–Ru", "distance_Å": 8.39, "neighbours": 2, "spins": "opposed", "J_meV": -0.07}, {"pair": "Ru–Ru", "distance_Å": 8.83, "neighbours": 3, "spins": "opposed", "J_meV": -0.02}]}, "ground_state": {"method": "r²SCAN", "program": "dft", "energy_above_hull_meV_per_atom": 1, "magnetic_order": "antiferromagnetic"}, "notes_on_the_results": {"notes": ["They are fitted to E = −Σ J e·e over pairs of unit vectors, so a positive J favours parallel spins. There are 6 couplings, out to 8.8 Å, which take in those of longer bonds. The fit misses the energies by 0.00 meV per spin, where those energies span 2.8 meV per spin.", "All of one atom's couplings add up to: Ru +1.05 meV. In such a sum each counts as positive where it favours this order. In the model, parallel spins lie 2.8 meV per spin above this order, with the structure held.", "Cooled in UppASD, the model ends in a spiral or canted state, 0.19 meV per spin below this order. That gain is 27.0% of the cooled state's energy. In that state the Ru–Ru pairs at 6.42 Å that are parallel in this order have a mean cosine of −0.50, and the Ru–Ru pairs at 6.42 Å that are opposed in this order have a mean cosine of −0.50.", "In a classical Monte Carlo (UppASD) the cooled state orders at 2.2 K, against 5.5 K in mean field. Since that state isn't the collinear order that was calculated, neither of its temperatures is given as a value.", "The remaining notes are on the crystal's structure and ground state.", "Without a U, the gap in r²SCAN of a compound with moments on an open d shell can be several times too narrow.", "The ground state leaves out spin–orbit coupling, which is strong on Ru, and can change or remove the moments, and with them the order and any gap."]}, "run_times": {"this_property": ["r²SCAN single point, 11 runs (28 atoms, spin-polarised): from 5 s (36 k-points) to 17 s (18 k-points) on 16 vCPUs, summing to 1.9 min.", "r²SCAN single point, 2 runs (14 atoms, 36 k-points, spin-polarised): 8 to 10 s each on 4 vCPUs (AMD EPYC).", "UppASD, classical Heisenberg Monte Carlo temperature scan with the model's ground state (4 spins and 40 couplings per cell, supercells of some thousands of spins): 31 s on 16 vCPUs (Intel Xeon).", "Together these used 40 vCPU-minutes."]}}